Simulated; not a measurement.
{"formula": "CaRu2", "space_group": "P6_3/mmc", "property": "magnetic ordering temperature, exchange couplings and magnons", "method": {"name": "r²SCAN linear response, with a classical Monte Carlo", "program": "The DFT code and UppASD 6.0.2"}, "notes": ["The spins are turned slightly, with all the electrons free to relax, and the energy is mapped on E = −Σ J e·e over pairs of unit vectors, so a positive J favours parallel spins.", "The model leaves out anisotropy, which can hold a collinear order against a small gain.", "The Curie–Weiss temperature is much rougher than an ordering temperature, and can have the wrong sign where couplings compete.", "A coupling's neighbours are the number of such pairs that an atom of its first site has, on average.", "An element's sites are numbered as they come in the structure."], "caution": "Some of these results are doubtful; see the notes after them.", "structure": {"cell": {"a": 5.276, "c": 8.752}, "sites": [["Ca", "4f", "1/3", "2/3", 0.065], ["Ru", "2a", 0, 0, 0], ["Ru", "6h", 0.8287, 0.6574, 0.25]], "relaxed_in": "r²SCAN", "starting_structure": "a calculated one from the Open Quantum Materials Database"}, "values": {"curie_temperature_K": null, "mean_field_temperature_K": null, "curie_weiss_temperature_K": 168, "model_keeps_the_order": false, "magnon_bandwidth_meV": null, "mean_spins_with_what_they_induce_μB": {"Ru1": 0.44, "Ru2": 0.51}, "chief_couplings": [{"pair": "Ru2–Ru2", "distance_Å": 2.56, "neighbours": 2, "J_meV": 10.6}, {"pair": "Ru2–Ru2", "distance_Å": 2.71, "neighbours": 2, "J_meV": 6.7}, {"pair": "Ru2–Ru2", "distance_Å": 4.57, "neighbours": 4, "J_meV": -0.9}, {"pair": "Ru2–Ru2", "distance_Å": 5.28, "neighbours": 4, "J_meV": 3.4}, {"pair": "Ru2–Ru2", "distance_Å": 5.28, "neighbours": 2, "J_meV": -1.0}, {"pair": "Ru2–Ru2", "distance_Å": 7.84, "neighbours": 2, "J_meV": -2.0}, {"pair": "Ru1–Ru2", "distance_Å": 2.69, "neighbours": 6, "J_meV": 6.9}, {"pair": "Ru1–Ru2", "distance_Å": 4.56, "neighbours": 12, "J_meV": -1.1}]}, "ground_state": {"method": "r²SCAN", "program": "dft", "energy_above_hull_meV_per_atom": 67, "magnetic_order": "ferromagnetic", "kind_of_order_is_decided_in_this_method": false}, "notes_on_the_results": {"notes": ["In this calculation it is a metal.", "All of one atom's couplings add up to: Ru1 +27.5, Ru2 +47.7 meV. The model fades them out between 12 and 24 Å, and each sum is of the faded ones, though the chief couplings are given whole.", "Cooled in UppASD, the model ends in a spiral with a period of about 26 Å, 0.87 meV per spin below this order. That gain is 3.9% of the cooled state's energy. In that state the Ru2–Ru2 pairs at 2.56 Å that are parallel in this order have a mean cosine of +0.82, and the Ru2–Ru2 pairs at 5.28 Å that are parallel in this order have a mean cosine of +0.64.", "In a classical Monte Carlo (UppASD) the cooled state orders at 84 K, against 178 K in mean field. Since that state isn't the collinear order that was calculated, neither of its temperatures is given as a value. Couplings from small turns may not hold so far from the calculated order, so they suggest only that turning some spins would lower it. Moments this small change their size as they turn, which the model leaves out, so the temperatures may be wrong by a factor of two or more.", "The response is on a k-mesh of 500 points, with a smearing of 0.1 eV.", "A metal's distant couplings converge slowly. In our test on 142 metals of up to 16 atoms, by the force theorem, a k-mesh 1.5 times as fine, with the couplings faded out by 36 Å, changed the mean-field temperature by a median 1%. It changed those stiffnesses and magnon speeds that we would give as values by a median 3%, and one in ten by over 14%, and it reversed the order's stability against small turns in 9 of the metals.", "The remaining notes are on the crystal's structure and ground state.", "The crystal's relaxation began in space group Cmcm with 12 atoms in the primitive cell, and ended within 0.03 Å of the higher symmetry of space group P6_3/mmc.", "The magnetic order is undecided, since the lowest states are too close to rank with confidence. DFT often gives a metal weak moments that the real one lacks, so this one's may not be real.", "The ground state leaves out spin–orbit coupling, which is strong on Ru, and can change or remove the moments, and with them the order and any gap."]}, "run_times": {"this_property": ["r²SCAN single point (12 atoms, 75 k-points, spin-polarised, light settings): 9 s on 4 vCPUs (AMD EPYC).", "r²SCAN single point with exchange couplings (12 atoms, 500 k-points, spin-polarised): 18 min on 16 vCPUs (Intel Xeon).", "UppASD, classical Heisenberg Monte Carlo temperature scan with the model's ground state (8 spins and 8,716 couplings per cell, supercells of some thousands of spins): 10 min on 4 vCPUs (AMD EPYC).", "Together these used 5.5 vCPU-hours."]}}